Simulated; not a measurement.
{"formula": "Cs6Fe3Br14", "space_group": "P1", "property": "magnetic ordering temperature, exchange couplings and magnons", "method": {"name": "r²SCAN+U+rVV10 (U = 2.5 eV on Fe) fit to collinear orders' energies, with a classical Monte Carlo", "program": "The DFT code and UppASD 6.0.2", "known_error": "On oxides and fluorides with a U it was mostly too low, and came within a quarter of the measured ordering temperature for 7 of 9 in our first test but only 1 of 11 in a second, where it gave 0.1 to 2 times the measured one, and it was far too high for a ferromagnetic iodide."}, "notes": ["These values belong to the calculated collinear order, which may well not be the real one, and another order would have others.", "The couplings are from the energies of collinear orders, with the relaxed crystal held. 25 runs were made, in cells of up to 46 atoms. The k-meshes have 12 to 30 points.", "The model leaves out anisotropy, which can hold a collinear order against a small gain.", "The Curie–Weiss temperature is much rougher than an ordering temperature, and can have the wrong sign where couplings compete.", "A coupling's neighbours are the number of such pairs that an atom of its first site has, on average.", "With a U the couplings and magnons may still be too strong. Classical spins order too low, which can hide that in the temperature.", "An element's sites are numbered as they come in the structure.", "The remaining notes are on the crystal's structure and ground state.", "In our tests on five chlorides and bromides, the gap in r²SCAN with a U was up to 1.5 eV too narrow.", "r²SCAN+U+rVV10 can choose the wrong magnetic order, or give one to a crystal that really has none.", "With a U, an order of the d orbitals can distort a crystal far more than it really does."], "caution": "Some of these results are doubtful; see the notes after them.", "structure": {"cell": {"a": 6.475, "b": 12.596, "c": 12.653, "alpha": 60.22, "beta": 89.46, "gamma": 89.6}, "sites": [["Cs", "1a", 0, 0, 0], ["Cs", "1a", 0.0015, 0.4873, 0.4099], ["Cs", "1a", 0.4468, 0.2242, 0.1362], ["Cs", "1a", 0.4508, 0.7279, 0.5372], ["Cs", "1a", 0.4705, 0.1254, 0.6299], ["Cs", "1a", 0.9975, 0.5941, 0.8937], ["Fe", "1a", 0.017, 0.0247, 0.434], ["Fe", "1a", 0.5361, 0.6916, 0.1035], ["Fe", "1a", 0.7233, 0.3595, 0.7686], ["Br", "1a", 0.1206, 0.895, 0.6494], ["Br", "1a", 0.1236, 0.9446, 0.2987], ["Br", "1a", 0.1263, 0.2376, 0.363], ["Br", "1a", 0.1711, 0.6907, 0.1029], ["Br", "1a", 0.4977, 0.4841, 0.8395], ["Br", "1a", 0.5012, 0.1648, 0.8912], ["Br", "1a", 0.5024, 0.4292, 0.5749], ["Br", "1a", 0.6386, 0.0249, 0.4282], ["Br", "1a", 0.6459, 0.7644, 0.2326], ["Br", "1a", 0.6485, 0.8228, 0.9022], ["Br", "1a", 0.6528, 0.4901, 0.1744], ["Br", "1a", 0.9423, 0.2916, 0.962], ["Br", "1a", 0.9439, 0.554, 0.6439], ["Br", "1a", 0.9516, 0.2358, 0.7004]], "relaxed_in": "r²SCAN+U+rVV10 (U = 2.5 eV on Fe)", "starting_structure": "a calculated one from the Alexandria database"}, "values": {"curie_temperature_K": null, "mean_field_temperature_K": null, "curie_weiss_temperature_K": -0.72, "model_keeps_the_order": false, "magnon_bandwidth_meV": null, "mean_spins_with_what_they_induce_μB": {"Fe1": 4.0, "Fe2": 5.0, "Fe3": 5.0}, "chief_couplings": [{"pair": "Fe1–Fe1", "distance_Å": 6.47, "neighbours": 2, "spins": "parallel", "J_meV": -0.35}, {"pair": "Fe2–Fe2", "distance_Å": 6.47, "neighbours": 2, "spins": "parallel", "J_meV": 0.86}, {"pair": "Fe3–Fe3", "distance_Å": 6.47, "neighbours": 2, "spins": "parallel", "J_meV": -0.16}, {"pair": "Fe1–Fe2", "distance_Å": 7.91, "neighbours": 1, "spins": "opposed", "J_meV": -0.36}, {"pair": "Fe1–Fe2", "distance_Å": 7.96, "neighbours": 1, "spins": "opposed", "J_meV": -0.3}, {"pair": "Fe1–Fe2", "distance_Å": 7.96, "neighbours": 1, "spins": "opposed", "J_meV": 0.16}, {"pair": "Fe1–Fe2", "distance_Å": 8.04, "neighbours": 1, "spins": "opposed", "J_meV": -0.14}, {"pair": "Fe1–Fe2", "distance_Å": 8.1, "neighbours": 1, "spins": "opposed", "J_meV": -0.25}]}, "ground_state": {"method": "r²SCAN+U+rVV10", "program": "dft", "energy_above_hull_meV_per_atom": 52, "magnetic_order": "ferrimagnetic", "kind_of_order_is_decided_in_this_method": false}, "notes_on_the_results": {"notes": ["They are fitted to E = −Σ J e·e over pairs of unit vectors, so a positive J favours parallel spins. There are 16 couplings, out to 8.6 Å, which take in those of longer bonds. Of the couplings, 8 are too small to tell from none, and taken as none. The fit has no separate term for one bond within that reach, at 8.59 Å, so its coupling is either missing or taken in by others. The fit misses the energies by 0.04 meV per spin, where those energies span 0.82 meV per spin. So large a misfit could hide weak couplings that matter, so the results are rough.", "All of one atom's couplings add up to: Fe1 +0.21, Fe2 +2.61, Fe3 −0.32 meV. In such a sum each counts as positive where it favours this order. In the model, parallel spins lie 0.60 meV per spin above this order, with the structure held.", "Cooled in UppASD, the model ends in a spiral or canted state, 0.14 meV per spin below this order. That gain is 25.6% of the cooled state's energy. In that state the Fe1–Fe1 pairs at 6.47 Å that are parallel in this order have a mean cosine of −0.27, and the Fe3–Fe3 pairs at 6.47 Å that are parallel in this order have a mean cosine of −1.00.", "In a classical Monte Carlo (UppASD) the cooled state orders at 2.9 K, against 7.8 K in mean field. Since that state isn't the collinear order that was calculated, neither of its temperatures is given as a value. In a ferrimagnet the Curie–Weiss temperature describes only the susceptibility far above the transition, and says little about the transition itself.", "With the same couplings, quantum spins that all had one S would have mean-field and Curie–Weiss temperatures (S + 1)/S times as large as these classical ones. But the model's moments differ in size, and if the real spins do too, no such factor holds.", "The remaining notes are on the crystal's structure and ground state.", "The crystal's relaxation began in space group P3 with 23 atoms in the primitive cell, and didn't keep that symmetry.", "The magnetic order is undecided, since the lowest states are too close to rank with confidence."]}, "run_times": {"this_property": ["r²SCAN+U+rVV10 single point, 25 runs (spin-polarised): from 34 s to 2.4 min (both of those: 46 atoms, 12 k-points) on 16 vCPUs, summing to 30 min.", "UppASD, classical Heisenberg Monte Carlo temperature scan with the model's ground state (3 spins and 8 couplings per cell, supercells of some thousands of spins): 28 s on 16 vCPUs (Intel Xeon).", "Together these used 8.0 vCPU-hours."]}}